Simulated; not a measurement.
{"guest": "W", "face": "Al(111)", "about": "W in place of Al, from the face inwards. That bears on whether it gathers at the face of a growing film of Al, or is buried in it.", "method": "Plane-wave PAW DFT in VASP 6.6.1, with its usual datasets at 450 eV. rev-vdW-DF2 made the structures, from the proposals of the learned potential PET-MAD. RPBE, BEEF-vdW and r²SCAN+rVV10 are single points on those, with all lengths scaled to each one's own lattice. The face is an ideal one, in a small cell with no other defect, and energies are electronic unless they say otherwise. The slab is Al42, 11.7 Å thick with its lowest 14 atoms held, in a cell of 0.49 nm² by 25.2 Å. Its k-mesh is 3×3 for structures and 7×7 for energies, which are extrapolated from a Gaussian smearing of 0.2 eV, and have a dipole correction. The slab's runs have no spin, and each state was tested for a magnet from one start in rev-vdW-DF2. Against rev-vdW-DF2's, lengths are +0.6% in RPBE, -0.4% in BEEF-vdW, -1.3% in r²SCAN+rVV10. The guest is counted from solid W, and the atom that it replaces from solid Al.", "search": "One Al atom was replaced in each of 3 of its planes. At each site, PET-MAD relaxed 32 starts up to 1.5 Å off the site, and DFT the lowest one or two that stayed within 2.4 Å of it and left the other atoms on theirs. Any structure in which whole planes of the film had slid was set aside, even if lower, since these values are for the unfaulted film. The guest may be lower between the atoms, on top of the face, or where a neighbour has filled the site, none of which is sought here, and nor is any barrier.", "known_errors": ["Our check against measurements, mostly quoted ones, had only lone atoms in pure metals, with no halogen and only two on a lattice site. It added the interstitials' zero-point energies. For the deepest H's energy against the enthalpy of solution in the bulk, in 14 cases (H), rev-vdW-DF2 was off by a mean 0.11 eV (24% of their mean size), and by 21% in the changes between them, which met our mark. The first figure is 42% in RPBE, 52% in BEEF-vdW and 23% in r²SCAN+rVV10. For the face's state against the deepest, beside the enthalpy of segregation, in 15 cases (C, S, Si and H), rev-vdW-DF2 was off by a mean 0.29 eV (23% of their mean size), and by 56% in the changes between them, which missed our mark. The first figure is 25% in RPBE, 25% in BEEF-vdW and 30% in r²SCAN+rVV10. Those on a lattice site were off by 0.70 eV (50%) and 0.75 eV (79%), against measurements that we had marked beforehand as weak.", "In random samples, the differences between a case's states and tops moved by a mean 0.01 eV (1% of their mean size) and at most 0.10 eV, in 174 cases, with two more k-points each way in rev-vdW-DF2. Lone atoms' formation energies then moved by a mean 0.01 eV (1% of their mean size) and at most 0.14 eV, in 171 cases. The Bader charges' grid wasn't tested.", "Our DFT code, a second code with its own datasets, differed on the energies between states and tops by a mean 0.02 eV (1% of their mean size) and at most 0.14 eV, in 122 cases, and in r²SCAN+rVV10 by a mean 0.02 eV (1% of their mean size) and at most 0.15 eV, in 122 cases. It didn't repeat the formation energies.", "On lattice sites, a larger slab moved those differences in rev-vdW-DF2 by a mean 0.11 eV (13% of their mean size) and at most 0.53 eV, in 18 cases, and the formation energies by a mean 0.09 eV (5% of their mean size) and at most 0.59 eV, in 20 cases.", "Between the atoms, a larger slab moved those differences in rev-vdW-DF2 by a mean 0.08 eV (4% of their mean size) and at most 0.37 eV, in 9 cases, and the formation energies by a mean 0.05 eV (4% of their mean size) and at most 0.20 eV, in 9 cases.", "With three times the starts, on the same potential, 1 of 119 states and 1 of 15 tops were new or over 0.05 eV lower."], "sites": [{"site_under_the_outermost_atoms_Å": 0.0, "the_guest_lies": "in the site", "formation_energy_eV": {"rev-vdW-DF2": 0.56, "RPBE": 0.47, "BEEF-vdW": 0.43, "r²SCAN+rVV10": 0.43, "range": "0.13 eV, 28% of their mean size", "signs": "agree"}, "energy_over_that_at_4.7_Å_eV": {"rev-vdW-DF2": 0.91, "RPBE": 0.82, "BEEF-vdW": 0.85, "r²SCAN+rVV10": 0.89, "range": "0.09 eV, 10% of their mean size", "signs": "agree"}, "in_rev-vdW-DF2": {"move_off_the_site_Å": 0.31, "height_over_the_clean_face's_outermost_atoms_Å": -0.31, "nearest_neighbours_Å": {"Al": [2.64, 2.64, 2.64, 2.8, 2.8, 2.8, 2.82, 2.82, 2.82]}, "bader_charge_e": -2.15, "largest_move_of_a_film_atom_Å": 0.09, "it_and_its_neighbours_Å": "W 0.00 0.00 -0.31; Al -1.60 0.32 -2.38; Al 1.08 1.23 -2.38; Al 0.52 -1.55 -2.38; Al -2.08 1.84 0.04; Al 2.64 0.88 0.04; Al -0.56 -2.72 0.04; Al 2.10 -1.85 0.01; Al 0.55 2.75 0.01; Al -2.65 -0.90 0.01"}}, {"site_under_the_outermost_atoms_Å": 2.4, "the_guest_lies": "in the site", "formation_energy_eV": {"rev-vdW-DF2": 0.04, "RPBE": 0.03, "BEEF-vdW": -0.04, "r²SCAN+rVV10": -0.08, "range": "0.12 eV, of values near zero", "signs": "differ"}, "energy_over_that_at_4.7_Å_eV": {"rev-vdW-DF2": 0.4, "RPBE": 0.38, "BEEF-vdW": 0.38, "r²SCAN+rVV10": 0.38, "range": "0.02 eV, 5% of their mean size", "signs": "agree"}, "in_rev-vdW-DF2": {"move_off_the_site_Å": 0.04, "height_over_the_clean_face's_outermost_atoms_Å": -2.42, "nearest_neighbours_Å": {"Al": [2.79, 2.79, 2.79, 2.81, 2.81, 2.81, 2.82, 2.83, 2.83, 2.89, 2.89, 2.89]}, "bader_charge_e": -2.16, "largest_move_of_a_film_atom_Å": 0.13, "it_and_its_neighbours_Å": "W 0.00 0.00 -2.42; Al 0.47 -1.55 -4.69; Al 1.11 1.18 -4.69; Al -1.58 0.36 -4.70; Al 2.12 -1.84 -2.44; Al 0.53 2.76 -2.44; Al -2.65 -0.92 -2.45; Al -2.13 1.86 -2.36; Al 2.67 0.92 -2.36; Al -0.54 -2.77 -2.36; Al -1.07 -1.17 -0.01; Al -0.47 1.51 -0.01; Al 1.55 -0.34 -0.01"}}, {"site_under_the_outermost_atoms_Å": 4.7, "the_guest_lies": "in the site", "formation_energy_eV": {"rev-vdW-DF2": -0.35, "RPBE": -0.36, "BEEF-vdW": -0.42, "r²SCAN+rVV10": -0.47, "range": "0.12 eV, 30% of their mean size", "signs": "agree"}, "in_rev-vdW-DF2": {"move_off_the_site_Å": 0.11, "height_over_the_clean_face's_outermost_atoms_Å": -4.81, "nearest_neighbours_Å": {"Al": [2.78, 2.78, 2.78, 2.8, 2.8, 2.8, 2.82, 2.82, 2.82, 2.82, 2.82, 2.82]}, "bader_charge_e": -2.33, "largest_move_of_a_film_atom_Å": 0.16, "it_and_its_neighbours_Å": "W 0.00 0.00 -4.81; Al 1.56 -0.36 -2.53; Al -0.47 1.53 -2.53; Al -1.09 -1.17 -2.53; Al 1.08 1.19 -7.10; Al -1.57 0.33 -7.10; Al 0.50 -1.53 -7.10; Al 2.66 0.92 -4.76; Al -2.13 1.84 -4.76; Al 0.54 2.77 -4.81; Al -0.53 -2.77 -4.76; Al -2.67 -0.91 -4.81; Al 2.13 -1.86 -4.81"}}], "run_times": ["rev-vdW-DF2 single points on a crystal at several volumes in VASP, 2 runs (1 atoms): 364 to 403 s each on 16 vCPUs (AMD EPYC).", "RPBE single points on a crystal at several volumes in VASP, 2 runs (1 atoms): 19 to 21 s each on 16 vCPUs (AMD EPYC).", "BEEF-vdW single points on a crystal at several volumes in VASP, 2 runs (1 atoms): 228 to 347 s each on 16 vCPUs (AMD EPYC, Intel Xeon).", "r²SCAN+rVV10 single points on a crystal at several volumes in VASP, 2 runs (1 atoms): 94 to 100 s each on 16 vCPUs (AMD EPYC).", "a search with the learned potential PET-MAD, 4 runs (42 atoms): 37 to 52 s each on 16 vCPUs (AMD EPYC).", "rev-vdW-DF2 relaxation of a slab in VASP, with the learned potential PET-MAD choosing the steps, 5 runs (42 atoms): 157 to 358 s each on 16 vCPUs (AMD EPYC, Intel Xeon).", "rev-vdW-DF2 single point on a slab in VASP, with Bader's charges by critic2, 4 runs (42 atoms): 247 to 492 s each on 16 vCPUs (AMD EPYC, Intel Xeon).", "RPBE, BEEF-vdW and r²SCAN+rVV10 single points on a slab in VASP, 4 runs (42 atoms): 1,180 to 1,895 s each on 16 vCPUs (AMD EPYC).", "rev-vdW-DF2 test for spin in VASP, 4 runs (42 atoms): 405 to 607 s each on 16 vCPUs (AMD EPYC, Intel Xeon)."]}